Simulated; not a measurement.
{"formula": "MgB2O4", "space_group": "C2/c", "property": "spin–orbit splittings at the band edges", "method": {"name": "r²SCAN with spin–orbit coupling", "program": "dft", "known_error": "In our tests on 11 semiconductors with no atom heavier than tellurium, r²SCAN's split-off energies were typically 5% under the measured ones (in Carrier and Wei, arXiv:cond-mat/0403409), while its gaps are usually too narrow, and its spin splittings have had only one test against measurement (Sakano et al., arXiv:1205.3005)."}, "notes": ["The bands, and so the gap, were made self-consistent with spin–orbit coupling, with no atom moved.", "The crystal has an inversion, which with time reversal keeps every level twofold, so no band's spins are split.", "Coordinates of k are in the reciprocal axes of the conventional cell.", "The remaining notes are on the crystal's structure and ground state.", "The gap in r²SCAN is typically 20 to 30% too narrow, by our tests."], "values": {"r²SCAN_gap_without_the_coupling_eV": 7.64, "r²SCAN_gap_with_the_coupling_eV": 7.64, "valence_top_at": "near k = (0.49, 0.5, −0.47)", "conduction_bottom_at": "Γ", "valence_spin_splitting_meV": 0, "valence_spin_splitting_coefficient_α_eV_Å": 0, "conduction_spin_splitting_meV": 0, "conduction_spin_splitting_coefficient_α_eV_Å": 0}, "structure": {"cell": {"a": 9.274, "b": 5.597, "c": 4.439, "beta": 108.08}, "sites": [["Mg", "4e", 0, 0.1691, 0.25], ["B", "8f", 0.188, 0.392, 0.879], ["O", "8f", 0.1394, 0.4131, 0.538], ["O", "8f", 0.143, 0.151, 0.9774]], "relaxed_in": "r²SCAN", "starting_structure": "a calculated one from the Open Quantum Materials Database"}, "ground_state": {"method": "r²SCAN", "program": "dft", "energy_above_hull_meV_per_atom": 34, "magnetic_order": "none"}, "notes_on_the_results": {"notes": ["Without the coupling, neither edge is a threefold level that lies clear of the other bands, so no split-off energy is given."]}, "run_times": {"this_property": ["r²SCAN+SOC single point with band energies (14 atoms, 80 k-points, with a search for the band edges over many further k-points): 8 s on 16 vCPUs (AMD EPYC)."]}}